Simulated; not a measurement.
{"formula": "PtAu(SO4)2", "space_group": "C2/m", "property": "surface energy and band edges", "of": {"face": "(2 0 -1)", "termination": "half a plane of Au, with O at 0.27 Å beneath it as cut"}, "method": {"name": "r²SCAN on a slab", "program": "dft"}, "notes": ["The cut leaves half of one plane on each side, and a face that ends in a whole plane can have very different values.", "The cut breaks 4.7 Pt–O (2.37 Å) and 2.4 Au–O (2.04 Å) bonds per nm², for the two new faces together.", "The slab is bare and stoichiometric. A learned potential (PET-OMat) chose its cut and starting positions, from which r²SCAN relaxed it, with its middle held.", "The values leave out spin–orbit coupling.", "The remaining notes are on the crystal's structure and ground state.", "With spin–orbit coupling a gap in r²SCAN is usually too narrow, so it needn't be nearer the real one than the gap without.", "The magnetic orders were compared without spin–orbit coupling, which is strong on Pt, and can change which is lowest.", "r²SCAN can choose the wrong magnetic order, or give one to a crystal that really has none."], "caution": "Some of these results are doubtful; see the notes after them.", "structure": {"cell": {"a": 8.718, "b": 5.131, "c": 8.217, "beta": 105.29}, "sites": [["Pt", "2a", 0, 0, 0], ["Au", "2c", 0, 0, 0.5], ["S", "4i", 0.3305, 0, 0.7973], ["O", "4i", 0.2368, 0, 0.6201], ["O", "4i", 0.2453, 0, 0.9262], ["O", "8j", 0.0625, 0.2645, 0.1878]], "relaxed_in": "r²SCAN", "starting_structure": "a calculated one from the Alexandria database", "slab": {"atoms": 144, "thickness_A": 25.2, "surface_cell": {"a": 8.61, "b": 10.26, "gamma": 72.7}}}, "values": {"surface_energy_J_per_m2": null, "ionisation_energy_eV": null, "electron_affinity_eV": null}, "ground_state": {"method": "r²SCAN", "program": "dft", "energy_above_hull_meV_per_atom": 83, "magnetic_order": "antiferromagnetic"}, "notes_on_the_results": {"notes": ["More than 3.5 Å below the face, neighbouring atoms move 0.5 Å against each other as the slab relaxes, so it may no longer be a piece of this crystal. So its figures are unreliable, and none is given as a value.", "The remaining notes are on the crystal's structure and ground state.", "Without a U, the gap in r²SCAN of a compound with moments on an open d shell can be several times too narrow."], "on_the_method": {"known_error": "None applies, since it gives no value."}}, "run_times": {"this_property": ["The learned potential PET-OMat, first guess at the structure, which DFT may not use (24 atoms): 13 s on 4 vCPUs (AMD EPYC).", "The learned potential PET-OMat, screening and relaxations of candidate slabs, 3 runs: from 7.7 min (at most 96 atoms, 1 face) to 14 min (at most 96 atoms, 9 faces) on 16 vCPUs (AMD EPYC), summing to 31 min.", "r²SCAN relaxation in a fixed cell, 4 runs (spin-polarised, cell with vacuum): from 4.2 min (144 atoms, 10 k-points, 8 steps) to 10 min (96 atoms, 9 k-points, 10 steps) on 16 vCPUs, summing to 29 min.", "r²SCAN single point, 7 runs (spin-polarised): from 20 s (24 atoms, 120 k-points) to 10 min (144 atoms, 12 k-points, cell with vacuum) on 16 vCPUs, summing to 24 min.", "r²SCAN single point with band energies, 4 runs (spin-polarised): from 13 s (24 atoms, 30 k-points, bands at 1 k-point) to 20 min (144 atoms, 12 k-points, bands at 17 k-points, cell with vacuum) on 16 vCPUs (Intel Xeon), summing to 37 min.", "HSE06 single point with band energies (24 atoms, 30 k-points, bands at 6 k-points, spin-polarised): 3.2 min on 16 vCPUs (Intel Xeon).", "HSE06 single point (96 atoms, 4 k-points, spin-polarised, cell with vacuum): 25 min on 16 vCPUs (Intel Xeon).", "Together these used 40 vCPU-hours.", "These runs were for 2 cuts of its faces together."]}}